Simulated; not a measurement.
{"formula": "TiRu4Si3", "space_group": "Pmmm", "property": "optical response and colour of a metal", "method": {"name": "r²SCAN", "program": "dft", "known_error": "In our tests on 21 metals, its reflectance near 633 nm missed the measured one by 4 percentage points in the median, but by 19 to 28 in copper, TiN and AuAl₂, and in an earlier test by 38 in VN."}, "notes": ["The spectrum is that of independent particles, without local fields or spin–orbit coupling. The free electrons' damping isn't calculated, but taken as 0.1 eV. The transitions between bands are smeared by 0.1 eV, and their lifetimes, which would smooth peaks and dips, are left out.", "A reflectance is a flat surface's at normal incidence, and the colour is that of its mirror reflection in daylight. They and ε are means over polarisations. The film is free-standing and has that mean ε, and the sunlight is AM1.5G. The sphere is far smaller than the wavelength, and a value for a range is a mean over photon energy.", "The lowest plasmon is taken as the first energy at which ε₁ rises through zero with an ε₂ under 2, or under 5 if that zero is sharp."], "values": {"unscreened_plasma_energy_of_free_electrons_eV": 2.49, "least_unscreened_plasma_energy_over_polarisations_eV": 1.66, "polarisation_of_plasmon_and_onset": "along a", "lowest_plasmon_eV": null, "interband_onset_eV": null, "reflectance_percent": {"450 nm": 49, "550 nm": 48, "633 nm": 48, "650 nm": 48}, "permittivity_at_633_nm": {"ε1": 18, "ε2": 19}, "interband_ε2": {"0.5 eV": 16, "0.75 eV": 11, "1 eV": 18, "1.25 eV": 18, "1.5 eV": 18, "2 eV": 19, "3 eV": 24, "5 eV": 12}, "colour_CIELAB": {"L*": 75, "a*": 0, "b*": -1, "C*": 1}, "sunlight_absorbed_by_an_opaque_piece_percent": 51, "daylight_through_a_10_nm_film_percent": 21, "width_of_hyperbolic_range_eV": 0.19, "absorption_of_a_small_sphere_in_water_um2_per_um3": {"400 to 700 nm": 6.7, "700 to 1350 nm": 3.1}, "mean_interband_ε2_from_800_to_2500_nm": 16}, "structure": {"cell": {"a": 2.969, "b": 4.16, "c": 8.294}, "sites": [["Ti", "1a", 0, 0, 0], ["Ru", "1f", 0.5, 0.5, 0], ["Ru", "1h", 0.5, 0.5, 0.5], ["Ru", "2s", 0.5, 0, 0.2577], ["Si", "1c", 0, 0, 0.5], ["Si", "2r", 0, 0.5, 0.2493]], "relaxed_in": "r²SCAN", "starting_structure": "a calculated one from the Alexandria database"}, "ground_state": {"method": "r²SCAN", "program": "dft", "energy_above_hull_meV_per_atom": 62, "magnetic_order": "none"}, "notes_on_the_results": {"notes": ["The free electrons' plasma energy is 2.49 eV (3.2 along a, 2.4 along b and 1.7 along c). The plasmon is given for light polarised along a, where the crystal conducts best. That polarisation's ε₁ first rises through zero at 0.76 eV, but with an ε₂ of 12 that is too damped to count as a plasmon. That polarisation has no plasmon up to 24 eV.", "Up to 8 eV, the mean ε₂ of the transitions between bands has a local peak of 25 at 3.2 eV. For light polarised along a, the ε₂ of the transitions between bands is already over 1 at 0.3 eV, the lowest energy that is looked at, so no onset is given.", "The absorption of a small sphere of it in water has no strong, clear peak between 0.5 and 5 eV, but rises to 44 μm² per μm³ by 5 eV. The sphere's plasmon needs ε₁ near −3.5 and a small ε₂.", "From 0.42 eV to 0.61 eV the crystal is hyperbolic: ε₁ is negative for one polarisation and positive for another, and in both larger in size than ε₂. The loss matters least at 0.52 eV, where ε is −34 + 28i along a, 10 + 18i along b and 24 + 12i along c. Its lower end is set by the negative ε₁, and just beyond it ε is −59 + 60i along a. Its upper end is set by the negative ε₁, and just beyond it ε is −16 + 17i along a."]}, "run_times": {"this_property": ["r²SCAN single point with independent-particle optics (8 atoms, 576 k-points, 288-point k-mesh for the optics, 103 bands, k·p interpolation between the k-points): 53 s on 4 vCPUs (AMD EPYC)."]}}